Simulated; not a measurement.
{"formula": "Tl2MnCl6", "space_group": "Fm-3m", "property": "refractive index and optical absorption", "method": {"name": "r²SCAN+U+rVV10 by independent particles, moved to HSE06's gap, without excitons, local fields, phonons or spin–orbit coupling", "program": "dft", "known_error": "We have no test on magnets, and in our tests on 54 other crystals with direct gaps over 1.2 eV, it missed the refractive index measured below the gap by 3% on average."}, "notes": ["In a magnet one shift for all transitions is crude, and those within an ion's own shell, which colour many such crystals, are missing. Its magnetic order, with its orbitals, has less symmetry than the given structure, and so adds to any difference between polarisations. Domains, or warmth, would average that part out. If p, d or f levels of Tl form a band edge, spin–orbit coupling mixes them, which can brighten a weak or forbidden transition, though not one that parity forbids.", "The onsets share the error of HSE06's gap. In our tests on 44 magnetic insulators of 3d metals, HSE06 missed the measured gap, mostly an edge of absorption, by 0.7 eV on average, and was usually too wide.", "The remaining notes are on the crystal's structure and ground state.", "In our tests on five chlorides and bromides, the gap in r²SCAN with a U was up to 1.5 eV too narrow.", "r²SCAN+U+rVV10 can choose the wrong magnetic order, or give one to a crystal that really has none."], "caution": "Some of these results are doubtful; see the notes after them.", "values": {"refractive_index_at_long_wavelengths": 2.25, "electronic_permittivity": 5.05, "refractive_index_at_589_nm": 2.57, "abbe_number": null, "onset_of_direct_absorption_at_1_per_μm_eV": 2.12, "onset_above_band_gap_eV": 0.58, "onset_of_direct_absorption_at_10_per_μm_eV": 2.52, "direct_absorption_at_589_nm_per_μm": 0.92, "efficiency_of_an_ideal_solar_cell_0.5_μm_thick_by_direct_absorption_percent": 15.5}, "structure": {"cell": {"a": 9.627}, "sites": [["Tl", "8c", 0.25, 0.25, 0.25], ["Mn", "4a", 0, 0, 0], ["Cl", "24e", 0.2374, 0, 0]], "relaxed_in": "r²SCAN+U+rVV10 (U = 1.7 eV on Mn)", "starting_structure": "a calculated one from the Alexandria database"}, "ground_state": {"method": "r²SCAN+U+rVV10", "program": "dft", "energy_above_hull_meV_per_atom": 46, "magnetic_order": "antiferromagnetic"}, "notes_on_the_results": {"notes": ["Every transition is moved up by 0.69 eV, which makes the least direct gap 1.54 eV, as in HSE06. That is also its band gap.", "The transition across r²SCAN+U+rVV10's least direct gap is weak: its Kane energy 2|p|²/m is 0.02 eV, as a mean over polarisations. That is summed over the 2 transitions within about 0.03 eV of the lowest. The first transition at that point whose mean Kane energy is 1 eV or more lies 2.50 eV higher.", "Direct absorption that is under 1 per μm, but can still matter in a thick piece, begins at the least direct gap of 1.54 eV.", "The polarisations' onsets lie close together: their spread, from where one reaches 1 per μm to where all do, is 0.04 eV.", "Up to 9 eV, the mean ε₂, smoothed by 0.1 eV, has peaks of 5.3 at 2.8 eV, 6.3 at 4.8 eV and 7.8 at 6.8 eV.", "Light of 589 nm lies above the direct gap, so the index there is the real part of a complex one, which we haven't tested and which can change fast with the wavelength. The mean index rises by 0.5074 from 656 to 486 nm, for an Abbe number of 3.1, which doesn't count, since the crystal absorbs at or near those wavelengths.", "Sunlight (AM1.5G) offers 27.6 mA/cm² above the band gap of 1.54 eV, of which a film 500 nm thick on a mirror, with no reflection at its front, absorbs 13.7. With only the radiative loss of a perfect absorber with that gap, a film's efficiency would be 15.5%.", "The order of its spins splits polarisations that the given structure makes alike, so the spread of the onsets is unsure, and the birefringence may owe something to that order."]}, "run_times": {"this_property": ["HSE06 single point with band energies (18 atoms, 3×3×3 k-mesh, bands at 5 k-points, spin-polarised): 63 s on 16 vCPUs (Intel Xeon).", "r²SCAN+U+rVV10 single point with independent-particle optics (18 atoms, 108 k-points, 175 bands, k·p interpolation between the k-points, spin-polarised): 80 s on 16 vCPUs (Intel Xeon).", "r²SCAN+U+rVV10 single point with independent-particle optics (18 atoms, 108 k-points, 1 k-point for the optics, 37 empty bands, spin-polarised): 34 s on 16 vCPUs (Intel Xeon).", "Together these used 47 vCPU-minutes."]}}